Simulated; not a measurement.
{"formula": "C6H18N4O6", "space_group": "P2_1/c", "property": "Bader charges", "method": {"name": "r²SCAN+rVV10, with Bader's analysis of the density", "program": "our DFT code", "known_error": "In our tests on over 100 crystals, our DFT code's and VASP's mean charges of an element differed by 0.01 e in the median, and by about 0.3 e at most, in perchlorates, where our DFT code's match a calculation with all the electrons."}, "notes": ["Sites are numbered by element in the order of the structure's list, and are given only where an element's atoms differ by 0.05 e or more.", "A Bader charge is not an oxidation state: in a salt it's usually smaller, and in an alloy it also counts how the atoms share the space.", "Our own script averages the atoms' charges, and gives any maximum of the density on a bond between two like atoms of a non-metal or metalloid to those atoms.", "The remaining notes are on the crystal's structure and ground state.", "In a crystal of molecules, the gap in r²SCAN+rVV10 was typically 35 to 45% narrower than by G₀W₀ in our tests."], "caution": "The crystal's structure or ground state is in some doubt; see the notes after the results.", "values": {"mean_charges_e": {"C": 0.12, "H": 0.19, "O": -0.58, "N": -0.15}, "charges_of_unlike_sites_e": {"C1": 0.01, "C2": 0.3, "C3": 0.03, "H1": 0.5, "H2": 0.02, "H3": 0.07, "H4": 0.02, "H5": 0.5, "H6": 0.5, "H7": 0.05, "H8": 0.0, "H9": 0.02, "N1": -1.16, "N2": 0.87}, "mean_basin_volumes_Å3": {"C": 8.0, "H": 5.0, "O": 16.1, "N": 9.0}}, "structure": {"cell": {"a": 5.848, "b": 11.282, "c": 10.137, "beta": 124.9}, "sites": [["C", "4e", 0.121, 0.0149, 0.494], ["C", "4e", 0.1529, 0.4996, 0.3144], ["C", "4e", 0.0944, 0.5417, 0.8488], ["H", "4e", 0.0456, 0.146, 0.166], ["H", "4e", 0.1426, 0.1115, 0.4929], ["H", "4e", 0.1624, 0.049, 0.9104], ["H", "4e", 0.0731, 0.6375, 0.8532], ["H", "4e", 0.134, 0.6792, 0.2551], ["H", "4e", 0.3035, 0.6575, 0.4494], ["H", "4e", 0.3495, 0.0133, 0.8274], ["H", "4e", 0.3163, -0.016, 0.6021], ["H", "4e", 0.2854, -0.0274, 0.3551], ["O", "4e", 0.2521, 0.7295, 0.6532], ["O", "4e", 0.3764, 0.1665, 0.1807], ["O", "4e", 0.4136, 0.2412, 0.8801], ["N", "4e", 0.1332, 0.6282, 0.3395], ["N", "4e", 0.5126, 0.232, 0.3021]], "relaxed_in": "r²SCAN+rVV10", "starting_structure": "a measured one from the Crystallography Open Database"}, "ground_state": {"method": "r²SCAN+rVV10", "program": "our DFT code", "energy_above_hull_meV_per_atom": 338, "magnetic_order": "none"}, "notes_on_the_results": {"notes": ["The remaining notes are on the crystal's structure and ground state.", "Its volume ends 8% smaller and its cell's a ends 7% shorter than in the measured structure from which it began. The calculation leaves out thermal and zero-point expansion."]}, "run_times": {"this_property": ["Our DFT code, r²SCAN+rVV10 single point with Bader charges (68 atoms, 84 k-points): 28 s on 16 vCPUs (AMD EPYC)."]}}